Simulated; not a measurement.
{"material": "amorphous SiO₂/largely crystalline HfO₂ with an oxide layer of Hg, at 3.6×10¹⁴ cations/cm²", "family": "thinner and thicker dipole layers between amorphous silica and largely crystalline hafnia", "design": {"dopant": "Hg", "codopant": null, "share": 50, "cations": 4}, "added_cations_1e14_per_cm2": {"Hg": 3.63}, "method": "Learned potentials made this structure. NEP89 quenched the two films, and PET-MAD relaxed them, and then, with every mass set to 25 u, melted the middle of the stack at 5000 K, held it at 3200 K for 4.5 ps, cooled it to 1400 K in 9 ps and then to 100 K, and relaxed it. r²SCAN at 500 eV (PAW, Γ point, dipole correction) then relaxed it for up to 12 steps, towards 0.12 eV/Å. Atoms tagged 0 stayed where the potentials put them, and those tagged 2 moved as one body. The undoped stacks' and crystalline oxides' values were calculated beforehand in the DFT code, with the same PAW files. A threshold shift is the vacuum step of a blank, which is the same stack with a layer of HfO₂, less this stack's. The blank's layer has as many cations as this one. What HSE06 adds to the blank is taken from a blank with eight. No cell was tested for whether bonds still join the silica to the hafnia.", "check_against_measurements": "At this dose the method failed its check. With La, Al and Y, mean shifts from the blank were 0.165 V off, where predicting no shift gives 0.166, though the three came out in the measured order. From the stack with no layer, which wasn't the check's zero, they were 0.05 V off. The measured values were interpolated or scaled from other doses, and the other elements and quantities are unchecked at this one. No measured shift was compared for Hg.", "limits": "There is no silicon channel, gate metal or fixed charge, and the layer was put at the interface by hand. The potentials have no explicit long-range electrostatics. PET-MAD's energies favour large dipoles more than r²SCAN's do, so it probably exaggerates differences between layers. The slab's free faces can set its gap. The melt's height is fixed by an assumed volume for each oxide, which the added thickness mostly repeats.", "note": "This is one small glass. Its step scatters from glass to glass by 0.6 to 1.2 V, depending on the layer, so only the mean of many is a prediction. A state's shares are as the DFT code divides it among the atoms, and another division would give other shares.", "zero_of_the_shifts": "The blank only adds HfO₂ to HfO₂, which should shift nothing, yet its vacuum step lies 0.21 ± 0.05 V from that of the stack with no layer, for an unknown cause. So the zero of these shifts is unsure by about that much, and those from the blank were mostly more negative than the measured ones.", "threshold_shift_of_all_cells_V": {"mean": -0.625, "standard_error": 0.087, "cells": 96, "mean_from_the_stack_with_no_layer": -0.365}, "left_out_of_the_mean_because": "the gap was under 0.2 eV", "r2SCAN": {"vacuum_step_hafnia_less_silica_eV": -0.716, "slab_gap_eV": 0.013, "highest_filled_state_shares": {"O": 0.82, "Si": 0.0, "Hf": 0.02, "Hg": 0.15}, "lowest_empty_state_shares": {"O": 0.95, "Si": 0.0, "Hf": 0.03, "Hg": 0.02}, "threshold_shift_V": -1.76, "largest_force_left_eV_per_angstrom": 0.021, "dopants": {"Hg": {"effective_coordination_number": 2.22, "oxygen_bond_angstrom": 2.188, "share_of_its_oxygens_on_Si": 0.29, "share_of_its_oxygens_on_Hf": 0.71}}, "Si_O_Si_bridges": 47, "oxygens_on_one_Si": 2, "O_O_bonds": 0}, "structure_from_the_learned_potentials": {"cell_angstrom": [10.5, 10.5, 28.0], "elements": "O O O O O O Si Si Si O O O Si O Si Si Si Si O O O O O Si O O O Si O O Si O O O Si O O O Si O O Si O O O O O Si Si O Si O O O O O Si O O Si O Si O Si Si Si O O Si O O O O Hf Hf O Hf Hf O O Hf O O O Hf O O O O O O O Hf O Hf O O O O O Hf Hf O O O Hf Hf Hf O Hf O Hf O O O Hf O Hf O O O O O Hf O O O O O Hf O O Hf O Hf O O O Hf O O Hf Hf O O O O Hg Hg Hg Hg O", "tags": "11001100000011010001100001110101101101101100000100001011100001010101011112222112122221212122212121222122211211112112121221211112221211111111221211111111", "positions_angstrom": [[0.727, 5.357, 12.295], [2.919, 5.632, 10.731], [2.245, 6.961, 6.029], [9.739, 0.756, 5.242], [0.812, 1.374, 11.206], [7.031, 10.195, 10.268], [4.377, 3.445, 6.81], [8.325, 4.834, 6.59], [2.793, 5.748, 6.957], [3.972, 4.904, 6.178], [1.731, 2.239, 8.88], [9.006, 8.667, 5.57], [5.298, 0.271, 13.494], [4.426, 9.58, 12.734], [6.05, 4.673, 8.818], [7.842, 0.346, 11.541], [5.438, 9.182, 6.646], [8.047, 7.608, 6.367], [8.058, 1.578, 7.013], [3.129, 2.681, 11.018], [3.841, 8.012, 10.541], [2.16, 9.079, 7.779], [0.265, 2.458, 6.819], [9.608, 6.411, 8.601], [4.755, 3.789, 8.37], [7.143, 3.963, 9.762], [2.689, 6.813, 13.176], [0.508, 10.305, 11.214], [3.973, 8.956, 5.971], [5.778, 3.562, 11.875], [6.451, 1.424, 6.89], [8.644, 4.306, 11.868], [3.322, 4.248, 12.904], [10.213, 9.863, 7.449], [10.087, 4.844, 11.232], [0.482, 3.735, 10.459], [1.187, 9.284, 5.372], [5.419, 5.959, 9.628], [4.215, 3.034, 12.219], [9.506, 5.06, 7.703], [9.609, 5.999, 10.169], [2.384, 5.512, 12.284], [5.422, 9.258, 8.289], [1.712, 4.614, 7.429], [3.032, 2.526, 6.696], [6.487, 8.022, 6.24], [5.645, 2.652, 6.178], [3.885, 6.558, 9.801], [9.346, 2.083, 6.153], [3.34, 6.514, 8.27], [2.411, 8.58, 6.243], [6.914, 4.845, 7.437], [7.906, 1.947, 11.301], [8.411, 7.38, 7.976], [0.359, 9.526, 9.833], [9.399, 10.256, 11.773], [1.602, 2.553, 10.444], [0.404, 7.352, 8.372], [8.251, 6.157, 5.653], [1.647, 2.975, 7.451], [6.047, 0.08, 6.087], [3.595, 9.429, 11.34], [5.942, 1.275, 8.423], [7.33, 3.454, 11.278], [10.173, 9.781, 5.828], [5.677, 10.449, 9.366], [8.738, 3.546, 5.669], [4.344, 0.018, 10.32], [0.667, 8.96, 8.393], [4.536, 1.689, 13.072], [1.991, 9.693, 11.698], [5.468, 0.074, 15.054], [9.096, 4.16, 19.074], [2.054, 4.43, 21.226], [9.051, 4.423, 21.232], [0.302, 0.288, 20.934], [0.308, 7.013, 22.327], [7.351, 8.016, 18.563], [5.567, 9.421, 18.99], [7.305, 5.539, 20.947], [9.085, 0.208, 17.33], [7.305, 0.29, 20.941], [5.557, 5.869, 22.758], [0.287, 3.01, 20.743], [3.804, 1.76, 22.327], [9.046, 9.425, 19.064], [2.052, 0.62, 22.744], [3.726, 6.599, 17.047], [5.551, 3.058, 22.711], [2.06, 9.418, 19.12], [2.062, 8.313, 22.69], [3.821, 8.262, 20.738], [0.299, 1.761, 22.326], [0.344, 6.544, 17.068], [3.812, 7.015, 22.326], [0.425, 4.072, 17.152], [9.058, 8.31, 22.704], [7.262, 1.316, 17.097], [2.058, 5.873, 22.75], [2.046, 3.06, 22.693], [5.558, 9.675, 21.222], [0.288, 7.99, 18.582], [9.054, 0.615, 22.752], [3.807, 0.29, 20.932], [5.562, 8.311, 22.702], [7.243, 2.7, 18.619], [5.504, 0.167, 17.203], [5.557, 4.424, 21.234], [3.721, 9.357, 17.101], [3.82, 2.757, 18.578], [2.074, 4.172, 19.134], [5.583, 5.406, 17.328], [5.549, 0.615, 22.75], [2.079, 1.628, 18.968], [7.428, 6.559, 17.101], [7.302, 1.761, 22.334], [7.363, 9.329, 17.031], [9.053, 9.674, 21.225], [6.852, 0.158, 12.831], [9.06, 5.868, 22.756], [3.812, 3.011, 20.745], [2.058, 6.895, 18.935], [3.809, 5.537, 20.942], [2.062, 0.17, 17.527], [5.497, 1.603, 18.786], [5.513, 4.143, 19.103], [3.772, 4.144, 17.118], [9.045, 3.058, 22.71], [7.3, 3.008, 20.749], [2.056, 9.679, 21.218], [0.396, 1.341, 17.098], [0.304, 5.536, 20.941], [3.831, 8.009, 18.57], [3.72, 1.338, 17.041], [0.33, 2.734, 18.621], [7.239, 4.073, 17.206], [9.056, 0.61, 15.21], [9.063, 1.649, 18.806], [2.062, 5.423, 17.533], [5.578, 6.891, 18.763], [0.302, 8.26, 20.741], [7.31, 7.015, 22.333], [9.113, 5.33, 17.371], [7.311, 8.259, 20.744], [9.092, 6.887, 18.862], [8.997, 4.728, 15.277], [5.826, 5.667, 15.264], [8.205, 9.18, 14.587], [8.889, 2.686, 15.125], [7.874, 6.588, 14.621], [4.288, 6.438, 14.33], [0.332, 9.368, 17.119]]}, "structure_after_r2SCAN": {"cell_angstrom": [10.5, 10.5, 28.0], "elements": "O O O O O O Si Si Si O O O Si O Si Si Si Si O O O O O Si O O O Si O O Si O O O Si O O O Si O O Si O O O O O Si Si O Si O O O O O Si O O Si O Si O Si Si Si O O Si O O O O Hf Hf O Hf Hf O O Hf O O O Hf O O O O O O O Hf O Hf O O O O O Hf Hf O O O Hf Hf Hf O Hf O Hf O O O Hf O Hf O O O O O Hf O O O O O Hf O O Hf O Hf O O O Hf O O Hf Hf O O O O Hg Hg Hg Hg O", "tags": "11001100000011010001100001110101101101101100000100001011100001010101011112222112122221212122212121222122211211112112121221211112221211111111221211111111", "positions_angstrom": [[0.762, 5.381, 12.304], [2.948, 5.616, 10.737], [2.245, 6.961, 6.029], [9.739, 0.756, 5.242], [0.895, 1.381, 11.234], [7.105, 10.207, 10.19], [4.377, 3.445, 6.81], [8.325, 4.834, 6.59], [2.793, 5.748, 6.957], [3.972, 4.904, 6.178], [1.731, 2.239, 8.88], [9.006, 8.667, 5.57], [5.382, 0.255, 13.408], [4.481, 9.546, 12.724], [6.05, 4.673, 8.818], [7.9, 0.362, 11.464], [5.438, 9.182, 6.646], [8.047, 7.608, 6.367], [8.058, 1.578, 7.013], [3.19, 2.693, 10.982], [3.865, 8.001, 10.537], [2.16, 9.079, 7.779], [0.265, 2.458, 6.819], [9.608, 6.411, 8.601], [4.755, 3.789, 8.37], [7.15, 3.964, 9.756], [2.777, 6.779, 13.189], [0.572, 10.317, 11.212], [3.973, 8.956, 5.971], [5.814, 3.581, 11.885], [6.451, 1.424, 6.89], [8.673, 4.322, 11.869], [3.337, 4.212, 12.909], [10.213, 9.863, 7.449], [10.125, 4.855, 11.236], [0.526, 3.74, 10.486], [1.187, 9.284, 5.372], [5.43, 5.958, 9.629], [4.257, 3.027, 12.2], [9.506, 5.06, 7.703], [9.633, 5.997, 10.169], [2.424, 5.496, 12.291], [5.422, 9.258, 8.289], [1.712, 4.614, 7.429], [3.032, 2.526, 6.696], [6.487, 8.022, 6.24], [5.645, 2.652, 6.178], [3.897, 6.55, 9.795], [9.346, 2.083, 6.153], [3.34, 6.514, 8.27], [2.411, 8.58, 6.243], [6.914, 4.845, 7.437], [7.944, 1.967, 11.269], [8.411, 7.38, 7.976], [0.412, 9.552, 9.829], [9.45, 10.283, 11.737], [1.651, 2.562, 10.442], [0.404, 7.352, 8.372], [8.251, 6.157, 5.653], [1.647, 2.975, 7.451], [6.047, 0.08, 6.087], [3.637, 9.416, 11.333], [5.942, 1.275, 8.423], [7.36, 3.471, 11.27], [10.173, 9.781, 5.828], [5.708, 10.446, 9.352], [8.738, 3.546, 5.669], [4.4, 0.012, 10.336], [0.667, 8.96, 8.393], [4.592, 1.664, 13.02], [2.038, 9.677, 11.701], [5.638, 0.081, 14.956], [9.372, 4.164, 18.86], [2.346, 4.438, 21.025], [9.344, 4.432, 21.031], [0.595, 0.297, 20.734], [0.6, 7.022, 22.126], [7.636, 8.043, 18.385], [5.853, 9.419, 18.788], [7.598, 5.547, 20.746], [9.373, 0.245, 17.124], [7.598, 0.298, 20.74], [5.849, 5.878, 22.558], [0.579, 3.019, 20.542], [4.096, 1.769, 22.126], [9.345, 9.425, 18.836], [2.345, 0.629, 22.543], [4.02, 6.646, 16.818], [5.843, 3.066, 22.511], [2.333, 9.42, 18.898], [2.355, 8.322, 22.49], [4.114, 8.271, 20.538], [0.591, 1.77, 22.125], [0.632, 6.599, 16.846], [4.104, 7.024, 22.126], [0.686, 4.126, 16.954], [9.35, 8.319, 22.503], [7.548, 1.369, 16.884], [2.35, 5.882, 22.549], [2.338, 3.068, 22.492], [5.85, 9.684, 21.022], [0.578, 8.026, 18.394], [9.346, 0.624, 22.551], [4.099, 0.298, 20.732], [5.854, 8.32, 22.501], [7.534, 2.725, 18.438], [5.788, 0.194, 17.02], [5.849, 4.433, 21.034], [4.0, 9.399, 16.923], [4.1, 2.785, 18.4], [2.362, 4.176, 18.905], [5.877, 5.451, 17.117], [5.841, 0.624, 22.549], [2.354, 1.635, 18.763], [7.702, 6.612, 16.888], [7.594, 1.77, 22.133], [7.642, 9.382, 16.841], [9.345, 9.683, 21.024], [6.909, 0.134, 12.734], [9.353, 5.876, 22.555], [4.104, 3.019, 20.545], [2.347, 6.898, 18.721], [4.102, 5.546, 20.741], [2.337, 0.206, 17.322], [5.784, 1.62, 18.598], [5.818, 4.159, 18.866], [4.068, 4.19, 16.907], [9.337, 3.067, 22.509], [7.592, 3.017, 20.548], [2.348, 9.688, 21.018], [0.676, 1.402, 16.874], [0.596, 5.544, 20.74], [4.112, 8.035, 18.399], [3.996, 1.392, 16.845], [0.613, 2.76, 18.441], [7.545, 4.114, 16.993], [9.329, 0.645, 14.993], [9.352, 1.652, 18.607], [2.342, 5.457, 17.321], [5.856, 6.901, 18.563], [0.594, 8.269, 20.54], [7.602, 7.024, 22.133], [9.403, 5.365, 17.194], [7.604, 8.268, 20.543], [9.384, 6.889, 18.661], [9.202, 4.728, 15.081], [6.112, 5.733, 15.029], [8.534, 9.18, 14.354], [9.171, 2.692, 14.899], [8.203, 6.575, 14.355], [4.499, 6.44, 14.153], [0.617, 9.419, 16.904]]}, "run_times": ["melt and quench of 2 cells with the learned potential PET-MAD, 64 runs (152 atoms): 1,968 to 5,319 s each on 4 vCPUs (AMD EPYC, Intel Xeon).", "r²SCAN relaxation, 122 runs (152 atoms): 125 to 1,780 s each on 16 vCPUs (AMD EPYC, Intel Xeon).", "HSE06 single point, 4 runs (152 atoms): 335 to 426 s each on 16 vCPUs (AMD EPYC)."]}